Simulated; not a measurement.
{"formula": "C24H10Br2F8N4", "space_group": "P-1", "property": "electric field gradients and quadrupole couplings", "method": {"name": "r²SCAN+rVV10", "program": "dft", "known_error": "In our tests on 74 crystals, 83 quadrupole couplings of various elements lay typically 10% from the measured ones, and within 25% four times in five, though small ones can be far off."}, "notes": ["The gradients are for atoms at rest. Vzz is the tensor's principal value of largest size. A coupling is the size of eQVzz/h, for the isotope's tabulated quadrupole moment Q (Stone, IAEA, INDC(NDS)-0833, 2021). A site's number counts its element's sites in the structure's order.", "Our tests had no ²H, and no ¹⁴N in a molecule. Where water or a CH₃, NH₃ or NH₄ group turns, a measured coupling is an average, and can be far smaller.", "The remaining notes are on the crystal's structure and ground state.", "In a crystal of molecules, the gap in r²SCAN+rVV10 was typically 35 to 45% narrower than by G₀W₀ in our tests."], "structure": {"cell": {"a": 5.991, "b": 8.033, "c": 11.905, "alpha": 71.67, "beta": 84.94, "gamma": 80.83}, "sites": [["C", "2i", 0.0146, 0.0764, 0.4577], ["C", "2i", 0.0112, 0.9974, 0.8278], ["C", "2i", 0.0381, 0.1402, 0.0725], ["C", "2i", 0.1126, 0.6266, 0.6782], ["C", "2i", 0.1212, 0.7139, 0.9736], ["C", "2i", 0.1612, 0.7742, 0.5839], ["C", "2i", 0.2277, 0.9854, 0.7761], ["C", "2i", 0.2835, 0.4868, 0.7191], ["C", "2i", 0.3416, 0.7002, 0.9221], ["C", "2i", 0.3825, 0.7692, 0.5346], ["C", "2i", 0.3881, 0.8411, 0.8219], ["C", "2i", 0.4599, 0.3775, 0.4194], ["H", "2i", 0.0554, 0.378, 0.2798], ["H", "2i", 0.1803, 0.0939, 0.4145], ["H", "2i", 0.2508, 0.3724, 0.7931], ["H", "2i", 0.2885, 0.3852, 0.4578], ["H", "2i", 0.4313, 0.8765, 0.4602], ["N", "2i", 0.4781, 0.4341, 0.0432], ["N", "2i", 0.4939, 0.4835, 0.672], ["Br", "2i", 0.2052, 0.8039, 0.2363], ["F", "2i", 0.0587, 0.5892, 0.0689], ["F", "2i", 0.2422, 0.1324, 0.0178], ["F", "2i", 0.2829, 0.1132, 0.6798], ["F", "2i", 0.4085, 0.1652, 0.2328]], "relaxed_in": "r²SCAN+rVV10", "starting_structure": "a measured one from the Crystallography Open Database"}, "values": {"sites": {"C1": {"Vzz_1e21_V_per_m2": 2.9, "asymmetry": 0.46}, "C2": {"Vzz_1e21_V_per_m2": -1.89, "asymmetry": 0.35}, "C3": {"Vzz_1e21_V_per_m2": 4.01, "asymmetry": 0.54}, "C4": {"Vzz_1e21_V_per_m2": 2.86, "asymmetry": 0.15}, "C5": {"Vzz_1e21_V_per_m2": 3.82, "asymmetry": 0.68}, "C6": {"Vzz_1e21_V_per_m2": 3.47, "asymmetry": 0.24}, "C7": {"Vzz_1e21_V_per_m2": 4.07, "asymmetry": 0.52}, "C8": {"Vzz_1e21_V_per_m2": 3.12, "asymmetry": 0.59}, "C9": {"Vzz_1e21_V_per_m2": -1.07, "asymmetry": 0.18}, "C10": {"Vzz_1e21_V_per_m2": 2.8, "asymmetry": 0.1}, "C11": {"Vzz_1e21_V_per_m2": 4.05, "asymmetry": 0.75}, "C12": {"Vzz_1e21_V_per_m2": 2.94, "asymmetry": 0.6}, "H1": {"Vzz_1e21_V_per_m2": 2.82, "asymmetry": 0.07, "isotope": "2H", "quadrupole_coupling_size_MHz": 0.195, "highest_NQR_line_MHz": 0.149}, "H2": {"Vzz_1e21_V_per_m2": 2.82, "asymmetry": 0.08, "isotope": "2H", "quadrupole_coupling_size_MHz": 0.195, "highest_NQR_line_MHz": 0.15}, "H3": {"Vzz_1e21_V_per_m2": 2.81, "asymmetry": 0.07, "isotope": "2H", "quadrupole_coupling_size_MHz": 0.194, "highest_NQR_line_MHz": 0.149}, "H4": {"Vzz_1e21_V_per_m2": 2.79, "asymmetry": 0.07, "isotope": "2H", "quadrupole_coupling_size_MHz": 0.193, "highest_NQR_line_MHz": 0.148}, "H5": {"Vzz_1e21_V_per_m2": 2.9, "asymmetry": 0.07, "isotope": "2H", "quadrupole_coupling_size_MHz": 0.2, "highest_NQR_line_MHz": 0.154}, "N1": {"Vzz_1e21_V_per_m2": -11.2, "asymmetry": 0.18, "isotope": "14N", "quadrupole_coupling_size_MHz": 5.55, "highest_NQR_line_MHz": 4.41}, "N2": {"Vzz_1e21_V_per_m2": -8.92, "asymmetry": 0.29, "isotope": "14N", "quadrupole_coupling_size_MHz": 4.41, "highest_NQR_line_MHz": 3.63}, "Br": {"Vzz_1e21_V_per_m2": 88.1, "asymmetry": 0.13, "Vzz_axis": "towards a neighbouring C", "isotope": "79Br", "quadrupole_coupling_size_MHz": 657, "highest_NQR_line_MHz": 330}, "F1": {"Vzz_1e21_V_per_m2": 28.8, "asymmetry": 0.21}, "F2": {"Vzz_1e21_V_per_m2": 28.7, "asymmetry": 0.15}, "F3": {"Vzz_1e21_V_per_m2": 28.7, "asymmetry": 0.14}, "F4": {"Vzz_1e21_V_per_m2": 28.6, "asymmetry": 0.17}}}, "ground_state": {"method": "r²SCAN+rVV10", "program": "dft", "energy_above_hull_meV_per_atom": 380, "magnetic_order": "none"}, "notes_on_the_results": {"notes": ["By Löwdin's projections, Br's p orbital along the axis of Vzz holds 1.09 electrons, and the two across it 1.92 each on average. These counts move charge from anions to cations, so they compare only between sites with like neighbours, and to about 0.03 electron. In our tests such counts followed large changes of a gradient, but not always those of about 10%.", "The remaining notes are on the crystal's structure and ground state.", "Its volume ends 6% smaller than in the measured structure from which it began. The calculation leaves out thermal and zero-point expansion."]}, "run_times": {"this_property": ["r²SCAN+rVV10 single point with electric field gradients (48 atoms, 84 k-points): 31 s on 16 vCPUs (Intel Xeon).", "r²SCAN+rVV10 single point (48 atoms, 84 k-points): 27 s on 16 vCPUs (AMD EPYC).", "Together these used 15 vCPU-minutes."]}}